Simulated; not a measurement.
{"formula": "Y4RuIr3", "space_group": "I4/mmm", "property": "optical response and colour of a metal", "method": {"name": "r²SCAN", "program": "dft", "known_error": "In our tests on 21 metals, its reflectance near 633 nm missed the measured one by 4 percentage points in the median, but by 19 to 28 in copper, TiN and AuAl₂, and in an earlier test by 38 in VN."}, "notes": ["The spectrum is that of independent particles, without local fields or spin–orbit coupling. The free electrons' damping isn't calculated, but taken as 0.1 eV. The transitions between bands are smeared by 0.1 eV, and their lifetimes, which would smooth peaks and dips, are left out.", "A reflectance is a flat surface's at normal incidence, and the colour is that of its mirror reflection in daylight. They and ε are means over polarisations. The film is free-standing and has that mean ε, and the sunlight is AM1.5G. The sphere is far smaller than the wavelength, and a value for a range is a mean over photon energy. The dip is the lowest clear local minimum from 390 to 750 nm, and its place is only rough.", "The lowest plasmon is taken as the first energy at which ε₁ rises through zero with an ε₂ under 2, or under 5 if that zero is sharp. The strongest peak of energy loss can lie far higher. Over 8 eV ε₁ often grazes zero, so the plasmon can be many eV wide, and another zero could have counted. Its energy hasn't been tested against measurement."], "structure": {"cell": {"a": 4.822, "c": 13.628}, "sites": [["Y", "8g", 0, 0.5, 0.1243], ["Ru", "2a", 0, 0, 0], ["Ir", "2b", 0, 0, 0.5], ["Ir", "4e", 0, 0, 0.2489]], "relaxed_in": "r²SCAN", "starting_structure": "a guess, made by putting other elements into another crystal's structure, and relaxing or resizing it with learned potentials"}, "values": {"unscreened_plasma_energy_of_free_electrons_eV": 4.92, "least_unscreened_plasma_energy_over_polarisations_eV": 4.85, "polarisation_of_plasmon_and_onset": "none, as they are those of the mean ε", "lowest_plasmon_eV": 11.18, "interband_onset_eV": null, "reflectance_percent": {"450 nm": 33, "550 nm": 47, "633 nm": 61, "650 nm": 63}, "permittivity_at_633_nm": {"ε1": -7.1, "ε2": 10}, "dip_in_reflectance": {"wavelength_nm": 430, "reflectance_percent": 32}, "interband_ε2": {"0.5 eV": 109, "0.75 eV": 59, "1 eV": 39, "1.25 eV": 25, "1.5 eV": 16, "2 eV": 9.4, "3 eV": 7.9, "5 eV": 12}, "plasmonic_quality_−ε1/ε2_at_633_nm": 0.7, "colour_CIELAB": {"L*": 75, "a*": 7, "b*": 18, "C*": 19}, "sunlight_absorbed_by_an_opaque_piece_percent": 37, "daylight_through_a_10_nm_film_percent": 45, "width_of_hyperbolic_range_eV": 0.0, "absorption_of_a_small_sphere_in_water_um2_per_um3": {"400 to 700 nm": 24, "700 to 1350 nm": 4.6}, "mean_interband_ε2_from_800_to_2500_nm": 44}, "ground_state": {"method": "r²SCAN", "program": "dft", "energy_above_hull_meV_per_atom": 20, "magnetic_order": "none"}, "notes_on_the_results": {"notes": ["The free electrons' plasma energy is 4.92 eV (4.9 across c and 5.1 along c). The mean ε₁ first rises through zero at 2.50 eV, but with an ε₂ of 7.8 that is too damped to count as a plasmon. The lowest zero that is sharp, or has little loss, is the plasmon at 11.18 eV.", "Up to 8 eV, the mean ε₂ of the transitions between bands has local peaks of 16 at 4.6 eV and 8.7 at 6.6 eV. It is already over 1 at 0.3 eV, the lowest energy that is looked at, so no onset is given. A clear window, in which it stays under 1 just above the plasmon, is looked for only where the plasmon lies under 5 eV.", "Between 0.5 and 5 eV, a small sphere of it in water absorbs with its most prominent peak at 2.28 eV, where its cross-section for each volume is 30 μm² per μm³ and ε is −2.2 + 7.7i. By 5 eV that cross-section has risen further, to 45. The sphere's plasmon needs ε₁ near −3.5 and a small ε₂."]}, "run_times": {"this_property": ["r²SCAN single point with independent-particle optics (8 atoms, 400 k-points, 200-point k-mesh for the optics, 142 bands, k·p interpolation between the k-points): 74 s on 4 vCPUs (AMD EPYC)."]}}